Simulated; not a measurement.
{"formula": "Na3SiSe4", "space_group": "P2_1/c", "property": "point defect", "of": {"defect": "Sb on Se's site", "site": ["Se", "4e", 0.4791, 0.1512, 0.2202]}, "method": {"name": "HSE06 supercell at one k-point, with the atoms held where r²SCAN+rVV10 left them after a search in PBEsol, and corrected for its size", "program": "VASP 6.6.1, with our DFT code for the band gap and the permittivities, and pydefect 0.10.1 for the correction"}, "notes": ["Only the nearest neighbours are listed, so longer bonds may be left out.", "The remaining notes are on the crystal's structure and ground state.", "The gap in r²SCAN+rVV10 is typically 20 to 30% too narrow, by our tests."], "caution": "Some of these results are doubtful; see the notes after them.", "structure": {"cell": {"a": 7.256, "b": 16.859, "c": 13.624, "beta": 98.96}, "sites": [["Na", "4e", 0.0137, 0.202, 0.2848], ["Na", "4e", 0.0537, 0.5505, 0.7185], ["Na", "4e", 0.2468, 0.0659, 0.5004], ["Na", "4e", 0.2972, 0.6703, 0.9913], ["Na", "4e", 0.4278, 0.6118, 0.4788], ["Na", "4e", 0.4272, 0.1727, 0.7675], ["Si", "4e", 0.1128, 0.2243, 0.0277], ["Si", "4e", 0.3923, 0.5265, 0.231], ["Se", "4e", 0.058, 0.1812, 0.6365], ["Se", "4e", 0.1403, 0.6808, 0.5753], ["Se", "4e", 0.139, 0.5662, 0.1266], ["Se", "4e", 0.1975, 0.1077, 0.1177], ["Se", "4e", 0.3233, 0.0323, 0.8674], ["Se", "4e", 0.3362, 0.2341, 0.4431], ["Se", "4e", 0.4072, 0.5431, 0.8469], ["Se", "4e", 0.4791, 0.1512, 0.2202]], "relaxed_in": "r²SCAN+rVV10", "starting_structure": "a calculated one from the Materials Project"}, "values": {"host_band_gap_eV": 2.73, "stable_charges": [1, 0, -1], "transition_levels": [{"charges": "+1/0", "above_valence_band_eV": 0.92, "below_conduction_band_eV": 1.81}, {"charges": "0/-1", "above_valence_band_eV": 1.65, "below_conduction_band_eV": 1.09}]}, "ground_state": {"method": "r²SCAN+rVV10", "program": "our DFT code", "energy_above_hull_meV_per_atom": 1, "magnetic_order": "none"}, "notes_on_the_results": {"notes": ["Charges from +1 to −1 were calculated, in a supercell of 128 atoms whose images lie 14.4 Å apart. There, at one mean-value k-point, away from Γ, VASP relaxed eleven defect structures with PBEsol, and then, with r²SCAN+rVV10, the best at each charge that the defect held. A relaxation stops, often at its first step in the second functional, once it is predicted to gain under 4 meV more in the first or 8 meV in the second, and that gain is counted. One that runs out of steps may have up to 50 meV left. The size correction (after Kumagai and Oba) uses a static permittivity of 8.1 to 8.5 by axis. Of three sites it is on the one that is lowest at a charge of −1, by 0.82 and 1.56 eV in PBEsol. Its other charges were started only there, and on another site its levels may differ. Of the eight sites that Se has, only three were calculated.", "VASP then ran HSE06 on three of the defect's structures and on the perfect cell, with the atoms held. Those are the states that were stable in r²SCAN or might become so, and the hybrid hasn't tested any other charge. The valence-band top is the perfect cell's highest level, moved by r²SCAN's step from its k-point to the true top, and the gap of 2.7 eV is HSE06's by our DFT code.", "As the Fermi level rises through the gap, the defect's charge goes from +1 to 0, then −1. (+1/0) lies 0.92 eV above the valence-band top and 1.81 eV below the conduction-band bottom. (0/−1) lies 1.65 eV above the valence-band top and 1.09 eV below the conduction-band bottom.", "Counting from the valence-band top, the study from r²SCAN+rVV10's energies, in the same gap, has (+1/0) at 0.85 eV; (0/−1) at 1.65 eV.", "At a charge of −1, it has 1 Si at 2.52 Å, 1 Se at 2.66 Å and 2 Na at 3.03 to 3.06 Å, where Se had 1 Si at 2.35 Å, 1 Se at 2.40 Å and 2 Na at 2.97 to 3.07 Å, and lies 0.4 Å off the site. At a charge of 0, with one unpaired electron and 66% of the atoms' spin on one Sb, it has 1 Si at 2.56 Å, 1 Se at 2.58 Å and 1 Na at 3.08 Å, where Se had 1 Si at 2.35 Å, 1 Se at 2.40 Å and 1 Na at 3.07 Å. At a charge of +1, it has 2 Se at 2.55 to 2.77 Å, 1 Si at 2.59 Å and 1 Na at 3.07 Å, where Se had 1 Si at 2.35 Å, 1 Se at 2.40 Å and 1 Na at 3.07 Å, and lies 0.5 Å off the site.", "In the study in r²SCAN, the last electron at a charge of −1 is bound hardly more deeply, if at all, than one that traps itself in the perfect crystal, which gains 1.06 eV with its self-interaction avoided. So it may belong or pass to the host, and that charge may not be stable. HSE06 often makes so wide a gap too narrow, by a few tenths of an eV or, in the widest, by over 2 eV, so levels may lie further from one edge or both than is given, and one just inside the true gap may be missed."], "on_the_method": {"known_error": "Only two deep acceptors' levels were checked, which were 0.06 and 0.13 eV deeper than measured."}}, "run_times": {"this_property": ["Our DFT code, r²SCAN single point, 2 runs (64 atoms): 12 s (8 k-points) and 80 s (36 k-points) on 16 vCPUs.", "Our DFT code, r²SCAN single point with band energies, 3 runs (64 atoms): from 56 s (16 k-points, bands at 4 k-points) to 1.8 min (8 k-points, bands at 34 k-points) on 16 vCPUs (Intel Xeon), summing to 4.2 min.", "Our DFT code, HSE06 single point with band energies (64 atoms, 3 k-points, bands at 2 k-points): 11 min on 32 vCPUs (Intel Xeon).", "Our DFT code, r²SCAN DFPT Γ-point phonons, permittivity and Born charges with their ground state (64 atoms, 12 k-points, further k-points of its own for the field's response): 11 min on 16 vCPUs (AMD EPYC).", "pydefect, finite-size charge corrections, 12 runs: 2 to 3 s each on 4 vCPUs, summing to 27 s.", "Its runs, timed or not, include those on the perfect crystal, and the semilocal search for the defect's structures."]}}